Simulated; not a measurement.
{"material": "amorphous SiO₂/largely crystalline HfO₂ with an oxide layer of 50% La and 50% Sc", "family": "dipole layers between amorphous silica and largely crystalline hafnia", "design": {"dopant": "La", "codopant": "Sc", "share": 50}, "added_cations_1e14_per_cm2": {"La": 3.63, "Sc": 3.63}, "method": "Learned potentials made this structure. NEP89 quenched the two films, and PET-MAD relaxed them, and then, with every mass set to 25 u, melted the middle of the stack at 5000 K, held it at 3200 K for 4.5 ps, cooled it to 1400 K in 9 ps and then to 100 K, and relaxed it. r²SCAN at 500 eV (PAW, Γ point, dipole correction) then relaxed it for up to 12 steps, towards 0.12 eV/Å. Atoms tagged 0 stayed where the potentials put them, and those tagged 2 moved as one body. The undoped stacks' and crystalline oxides' values were calculated beforehand in the DFT code, with the same PAW files. A threshold shift is the vacuum step of a blank, which is the same stack with a layer of HfO₂, less this stack's.", "check_against_measurements": "This method missed its check: for six elements, differences between mean shifts were 0.32 V off, where 0.25 was allowed and predicting no change gives 0.44. That supports a large change's direction, and not its size. The other quantities are unchecked. Measured with Sc alone, in other stacks: −0.05 V for a whole film of its oxide, with fixed charge taken out (Adachi et al., ECS Transactions 11(4), 157, 2007).", "limits": "There is no silicon channel, gate metal or fixed charge, and the layer was put at the interface by hand. The potentials have no explicit long-range electrostatics. PET-MAD's energies favour large dipoles more than r²SCAN's do, so it probably exaggerates differences between layers. The slab's free faces can set its gap. The melt's height is fixed by an assumed volume for each oxide, which the added thickness mostly repeats.", "note": "This is one small glass. Its step scatters from glass to glass by 0.6 to 1.2 V, depending on the layer, so only the mean of many is a prediction. A state's shares are as the DFT code divides it among the atoms, and another division would give other shares.", "zero_of_the_shifts": "The blank only adds HfO₂ to HfO₂, which should shift nothing, yet its vacuum step lies 0.26 ± 0.05 V from that of the stack with no layer, for an unknown cause. So the zero of these shifts is unsure by about that much, and those from the blank were mostly more negative than the measured ones.", "threshold_shift_of_all_cells_V": {"mean": -0.437, "standard_error": 0.065, "cells": 128, "mean_from_the_stack_with_no_layer": -0.172}, "r2SCAN": {"vacuum_step_hafnia_less_silica_eV": -1.335, "slab_gap_eV": 4.222, "highest_filled_state_shares": {"O": 0.95, "Si": 0.0, "Hf": 0.03, "La": 0.01, "Sc": 0.02}, "lowest_empty_state_shares": {"O": 0.4, "Si": 0.0, "Hf": 0.51, "La": 0.07, "Sc": 0.02}, "threshold_shift_V": -0.664, "largest_force_left_eV_per_angstrom": 0.117, "dopants": {"La": {"effective_coordination_number": 4.51, "oxygen_bond_angstrom": 2.383, "share_of_its_oxygens_on_Si": 0.33, "share_of_its_oxygens_on_Hf": 0.67}, "Sc": {"effective_coordination_number": 5.08, "oxygen_bond_angstrom": 2.079, "share_of_its_oxygens_on_Si": 0.2, "share_of_its_oxygens_on_Hf": 0.8}}, "Si_O_Si_bridges": 42, "oxygens_on_one_Si": 12, "O_O_bonds": 0}, "HSE06_on_that_structure": {"vacuum_step_hafnia_less_silica_eV": -1.464, "slab_gap_eV": 5.302}, "structure_from_the_learned_potentials": {"cell_angstrom": [10.5, 10.5, 29.0], "elements": "O O O O Si O O Si O O O Si O O Si O O Si O O O O O O O O O O Si O Si O Si O O Si O Si O O O O Si O Si O O Si O O Si Si Si O O Si O O O O O Si Si O Si Si O Si Si Si O O O O O O O O O O O Hf Hf O Hf Hf O O O O O O O O O O O O O Hf O Hf O Hf O O O Hf O O O O Hf O O O O O Hf O Hf O Hf Hf Hf Hf Hf Hf Hf Hf O O O Hf Hf O O Hf O O O Hf O Hf O La O O Sc O Sc O O O La La Sc O Sc O O O O La", "tags": "10111101010011110011001101001001100010001001010101010111000000010100100111211111222121211122212122222212121112221111221211211111212212222222111211111111111111111111", "positions_angstrom": [[0.963, 1.984, 9.723], [8.316, 8.392, 5.368], [5.657, 7.252, 16.208], [1.739, 10.362, 12.044], [2.961, 1.036, 11.84], [9.696, 2.156, 11.746], [6.318, 6.711, 5.19], [3.361, 1.752, 16.03], [1.421, 1.264, 5.444], [4.456, 0.816, 12.485], [6.534, 1.057, 5.869], [5.37, 5.598, 5.882], [4.86, 9.278, 10.2], [4.214, 5.045, 9.528], [7.736, 9.146, 12.917], [2.201, 2.226, 12.621], [9.181, 1.003, 5.51], [1.27, 0.757, 8.741], [6.875, 10.218, 12.064], [6.603, 2.366, 12.584], [0.269, 9.429, 5.645], [5.67, 9.144, 5.677], [0.086, 8.232, 11.209], [3.457, 7.488, 8.997], [2.613, 5.385, 7.485], [4.395, 4.382, 12.233], [7.86, 4.992, 8.046], [8.038, 2.604, 7.227], [5.069, 5.144, 10.935], [3.978, 0.631, 5.645], [2.709, 4.539, 6.101], [9.21, 6.25, 9.987], [4.038, 7.921, 10.457], [3.137, 3.019, 6.398], [5.168, 0.045, 7.942], [8.206, 8.943, 8.269], [1.255, 9.823, 9.519], [0.126, 0.5, 6.027], [1.202, 4.577, 5.508], [2.591, 0.856, 7.814], [3.013, 0.229, 15.585], [9.595, 8.329, 7.69], [6.825, 8.054, 5.951], [4.943, 6.808, 11.219], [2.78, 1.459, 6.313], [3.364, 0.896, 10.214], [8.992, 4.563, 5.706], [9.11, 7.686, 10.756], [10.44, 6.802, 5.716], [4.675, 5.409, 14.787], [10.389, 5.257, 6.189], [1.402, 9.133, 10.977], [3.793, 6.082, 8.325], [8.997, 9.928, 13.479], [9.296, 3.655, 9.854], [5.978, 1.021, 11.88], [3.939, 5.173, 5.213], [8.042, 10.459, 7.703], [7.034, 8.044, 7.58], [0.086, 0.824, 7.64], [4.993, 6.322, 7.282], [9.786, 8.22, 6.075], [7.77, 4.099, 6.696], [8.335, 8.804, 9.845], [9.235, 4.966, 8.916], [4.769, 0.257, 9.525], [6.305, 4.276, 6.038], [5.329, 0.082, 6.319], [0.099, 2.96, 10.668], [7.97, 1.132, 6.592], [10.423, 5.112, 7.824], [2.666, 8.162, 11.284], [6.586, 4.668, 10.737], [0.025, 1.79, 17.804], [5.806, 6.949, 23.756], [0.955, 9.271, 17.868], [9.01, 4.355, 17.428], [4.572, 10.484, 20.102], [4.518, 6.716, 20.161], [3.512, 8.311, 17.504], [8.569, 1.698, 21.994], [1.849, 8.695, 23.382], [4.435, 10.446, 22.283], [0.356, 4.874, 15.273], [9.682, 3.448, 22.283], [5.672, 4.933, 19.529], [5.847, 5.193, 21.8], [9.605, 3.372, 20.181], [7.004, 3.525, 15.402], [9.804, 6.946, 20.104], [8.248, 6.944, 23.808], [2.996, 10.446, 23.807], [3.32, 5.196, 21.995], [7.062, 4.988, 13.369], [0.555, 6.948, 23.754], [9.555, 4.426, 13.0], [5.806, 3.445, 23.758], [0.598, 8.694, 21.797], [2.997, 3.445, 23.81], [1.848, 5.195, 23.382], [8.248, 10.445, 23.806], [7.101, 8.695, 23.384], [0.796, 5.12, 18.389], [1.849, 1.694, 23.382], [2.043, 7.358, 19.691], [0.597, 5.196, 21.796], [9.783, 10.46, 20.187], [3.856, 6.515, 16.389], [1.973, 3.174, 19.555], [3.319, 1.697, 21.994], [8.571, 8.695, 21.993], [8.568, 5.197, 21.992], [6.436, 6.64, 14.403], [5.995, 8.685, 18.783], [9.534, 2.627, 15.489], [0.27, 10.044, 15.552], [8.247, 3.447, 23.81], [5.847, 1.688, 21.8], [5.502, 3.637, 13.954], [0.596, 1.687, 21.798], [2.418, 5.304, 19.606], [6.451, 3.417, 18.571], [7.099, 1.694, 23.384], [4.077, 8.554, 19.383], [1.996, 9.159, 16.186], [9.376, 5.084, 19.298], [3.461, 1.729, 19.493], [0.455, 3.543, 16.798], [4.434, 3.447, 22.286], [0.303, 8.651, 19.634], [2.997, 6.945, 23.808], [5.847, 8.694, 21.8], [3.844, 5.341, 18.106], [9.685, 10.447, 22.281], [7.1, 5.196, 23.384], [3.319, 8.696, 21.993], [0.556, 3.448, 23.752], [4.434, 6.948, 22.283], [5.807, 10.447, 23.756], [0.556, 10.446, 23.754], [2.006, 0.434, 19.66], [8.847, 4.534, 14.816], [4.329, 3.587, 20.227], [9.685, 6.946, 22.281], [7.444, 5.85, 19.216], [7.192, 10.461, 19.622], [5.883, 1.201, 10.248], [7.85, 0.828, 17.636], [0.461, 1.728, 19.758], [8.098, 6.369, 15.422], [9.775, 0.022, 17.227], [8.2, 7.755, 12.101], [2.045, 2.725, 15.885], [4.448, 2.402, 15.031], [10.48, 1.043, 13.737], [7.558, 7.468, 17.53], [8.009, 3.792, 11.78], [3.869, 1.725, 17.58], [7.642, 2.775, 17.14], [8.997, 8.95, 18.355], [6.677, 8.519, 13.965], [1.022, 4.2, 11.108], [2.411, 7.377, 15.354], [1.652, 4.493, 13.147]]}, "structure_after_r2SCAN": {"cell_angstrom": [10.5, 10.5, 29.0], "elements": "O O O O Si O O Si O O O Si O O Si O O Si O O O O O O O O O O Si O Si O Si O O Si O Si O O O O Si O Si O O Si O O Si Si Si O O Si O O O O O Si Si O Si Si O Si Si Si O O O O O O O O O O O Hf Hf O Hf Hf O O O O O O O O O O O O O Hf O Hf O Hf O O O Hf O O O O Hf O O O O O Hf O Hf O Hf Hf Hf Hf Hf Hf Hf Hf O O O Hf Hf O O Hf O O O Hf O Hf O La O O Sc O Sc O O O La La Sc O Sc O O O O La", "tags": "10111101010011110011001101001001100010001001010101010111000000010100100111211111222121211122212122222212121112221111221211211111212212222222111211111111111111111111", "positions_angstrom": [[0.998, 1.976, 9.719], [8.316, 8.392, 5.368], [6.05, 6.933, 16.309], [1.84, 10.334, 12.015], [3.06, 1.013, 11.817], [9.802, 2.164, 11.756], [6.318, 6.711, 5.19], [3.754, 1.64, 16.019], [1.421, 1.264, 5.444], [4.551, 0.79, 12.458], [6.534, 1.057, 5.869], [5.37, 5.598, 5.882], [4.881, 9.262, 10.207], [4.234, 5.032, 9.511], [7.784, 9.123, 12.983], [2.304, 2.194, 12.605], [9.181, 1.003, 5.51], [1.27, 0.757, 8.741], [6.962, 10.197, 12.103], [6.72, 2.352, 12.492], [0.269, 9.429, 5.645], [5.67, 9.144, 5.677], [0.098, 8.266, 11.196], [3.473, 7.494, 8.984], [2.613, 5.385, 7.485], [4.487, 4.346, 12.199], [7.86, 4.992, 8.046], [8.038, 2.604, 7.227], [5.131, 5.127, 10.894], [3.978, 0.631, 5.645], [2.709, 4.539, 6.101], [9.219, 6.249, 9.996], [4.068, 7.899, 10.446], [3.137, 3.019, 6.398], [5.168, 0.045, 7.942], [8.206, 8.943, 8.269], [1.296, 9.818, 9.506], [0.126, 0.5, 6.027], [1.202, 4.577, 5.508], [2.591, 0.856, 7.814], [3.416, 0.121, 15.571], [9.595, 8.329, 7.69], [6.825, 8.054, 5.951], [4.973, 6.783, 11.189], [2.78, 1.459, 6.313], [3.436, 0.911, 10.195], [8.992, 4.563, 5.706], [9.122, 7.693, 10.759], [10.44, 6.802, 5.716], [4.92, 5.327, 14.755], [10.389, 5.257, 6.189], [1.447, 9.115, 10.954], [3.793, 6.082, 8.325], [9.043, 9.861, 13.609], [9.36, 3.662, 9.855], [6.074, 0.991, 11.854], [3.939, 5.173, 5.213], [8.042, 10.459, 7.703], [7.034, 8.044, 7.58], [0.086, 0.824, 7.64], [4.993, 6.322, 7.282], [9.786, 8.22, 6.075], [7.77, 4.099, 6.696], [8.337, 8.801, 9.847], [9.235, 4.966, 8.916], [4.82, 0.239, 9.525], [6.305, 4.276, 6.038], [5.329, 0.082, 6.319], [0.179, 2.977, 10.669], [7.97, 1.132, 6.592], [10.423, 5.112, 7.824], [2.681, 8.108, 11.266], [6.644, 4.66, 10.663], [0.467, 1.646, 17.729], [6.343, 6.718, 23.689], [1.342, 9.098, 17.781], [9.368, 4.251, 17.377], [5.069, 10.276, 20.04], [4.991, 6.537, 20.097], [3.917, 8.172, 17.451], [9.106, 1.466, 21.927], [2.386, 8.463, 23.315], [4.972, 10.215, 22.216], [0.696, 4.736, 15.16], [10.219, 3.216, 22.216], [6.054, 4.747, 19.421], [6.384, 4.961, 21.733], [10.075, 3.137, 20.122], [7.362, 3.474, 15.239], [10.29, 6.712, 20.028], [8.785, 6.712, 23.741], [3.533, 10.214, 23.74], [3.857, 4.965, 21.928], [7.207, 4.994, 13.261], [1.092, 6.716, 23.687], [9.705, 4.48, 12.887], [6.343, 3.214, 23.691], [1.135, 8.462, 21.73], [3.534, 3.214, 23.743], [2.385, 4.964, 23.315], [8.784, 10.214, 23.739], [7.638, 8.463, 23.316], [1.192, 4.864, 18.34], [2.386, 1.462, 23.315], [2.477, 7.169, 19.611], [1.134, 4.965, 21.729], [10.284, 10.259, 20.115], [4.171, 6.352, 16.413], [2.478, 2.976, 19.637], [3.856, 1.466, 21.927], [9.108, 8.464, 21.926], [9.105, 4.965, 21.925], [6.692, 6.572, 14.41], [6.443, 8.471, 18.699], [9.84, 2.54, 15.427], [0.669, 9.94, 15.469], [8.784, 3.216, 23.743], [6.384, 1.456, 21.733], [5.742, 3.602, 13.92], [1.133, 1.455, 21.731], [2.754, 5.108, 19.583], [6.797, 3.38, 18.248], [7.636, 1.462, 23.317], [4.545, 8.37, 19.322], [2.389, 9.04, 16.108], [9.756, 4.857, 19.285], [3.94, 1.516, 19.461], [0.803, 3.408, 16.709], [4.971, 3.215, 22.219], [0.755, 8.446, 19.556], [3.534, 6.714, 23.741], [6.384, 8.462, 21.733], [4.165, 5.141, 18.097], [10.222, 10.215, 22.214], [7.636, 4.964, 23.317], [3.856, 8.464, 21.926], [1.093, 3.216, 23.685], [4.971, 6.716, 22.216], [6.344, 10.215, 23.689], [1.092, 10.214, 23.687], [2.483, 0.211, 19.568], [9.176, 4.506, 14.725], [4.945, 3.275, 20.176], [10.222, 6.715, 22.214], [7.863, 5.632, 19.268], [7.668, 10.227, 19.546], [5.978, 1.14, 10.224], [8.299, 0.698, 17.592], [0.95, 1.53, 19.68], [8.456, 6.346, 15.284], [10.188, -0.146, 17.182], [8.244, 7.751, 12.127], [2.461, 2.642, 15.92], [4.835, 2.284, 15.011], [10.596, 0.948, 13.69], [8.029, 7.179, 17.514], [8.097, 3.83, 11.727], [4.298, 1.588, 17.552], [8.022, 2.619, 16.953], [9.4, 8.757, 18.314], [6.72, 8.47, 14.013], [1.156, 4.193, 11.026], [2.77, 7.243, 15.319], [1.954, 4.506, 13.018]]}, "run_times": ["melt and quench of 2 cells with the learned potential PET-MAD, 64 runs (164 atoms): 2,180 to 5,998 s each on 4 vCPUs (AMD EPYC, Intel Xeon).", "r²SCAN relaxation, 128 runs (164 atoms): 141 to 934 s each on 16 vCPUs (AMD EPYC, Intel Xeon).", "HSE06 single point, 4 runs (164 atoms): 595 to 769 s each on 16 vCPUs (AMD EPYC, Intel Xeon)."]}